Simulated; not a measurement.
{"formula": "PbNi(SeO3)2", "space_group": "Cmc2_1", "property": "lattice thermal conductivity", "of": {"temperature_K": 600}, "method": {"name": "the phonons' Boltzmann equation with three-phonon, four-phonon and isotope scattering but none by spins, and wave-like tunnelling between branches, on forces from r²SCAN+U", "program": "The DFT code, phono3py 4.13 and FourPhonon 1.3, with our own scripts for the force constants", "known_error": "In our tests near 300 K, some in PBEsol, crystals that were too anharmonic for this method or had imaginary modes came out at 0.3 to 4 times the measured value."}, "notes": ["An element's sites are numbered in the order in which the structure lists them.", "Wavevectors q are in the reciprocal axes of the conventional cell.", "The vibrations are calculated without spin–orbit coupling, which can shift them with such heavy atoms.", "The remaining notes are on the crystal's structure and ground state.", "A real form can lie above another if it is made at high pressure or temperature. DFT can also misrank two forms, as r²SCAN puts rutile above anatase, and hcp Co above bcc.", "In our tests on oxides of divalent Mn or Ni, the gap in r²SCAN with a U was mostly too narrow, by up to 1.8 eV.", "With spin–orbit coupling a gap in r²SCAN+U is usually too narrow, so it needn't be nearer the real one than the gap without.", "r²SCAN+U can choose the wrong magnetic order, or give one to a crystal that really has none."], "caution": "Some of these results are doubtful; see the notes after them.", "structure": {"cell": {"a": 5.479, "b": 9.211, "c": 11.519}, "sites": [["Pb", "4a", 0, 0.1727, 0], ["Ni", "4a", 0, 0.1665, 0.3164], ["Se", "4a", 0, 0.1693, 0.6607], ["Se", "4a", 0, 0.4864, 0.853], ["O", "4a", 0, 0.0633, 0.7814], ["O", "4a", 0, 0.35, 0.4208], ["O", "8b", 0.2286, 0.3962, 0.9266], ["O", "8b", 0.2477, 0.2791, 0.6849]], "relaxed_in": "r²SCAN+U (U = 2.4 eV on Ni)", "starting_structure": "a measured one from the Crystallography Open Database"}, "values": {"conductivity_W_per_m_K": null}, "ground_state": {"method": "r²SCAN+U", "program": "dft", "energy_above_hull_meV_per_atom": 6, "magnetic_order": "antiferromagnetic"}, "notes_on_the_results": {"notes": ["The conductivity isn't settled, since at 600 K the calculated widths of its phonons are on average 10.0% of their frequencies, and we trust this perturbation theory only up to 8%. The fitted force constants give no imaginary phonon.", "The solution itself came to 0.83 W/(m K), as a mean over directions. That and the figures below may be far off, and count as no values. In our tests, crystals that were too anharmonic mostly came out at 0.4 to 0.9 times their measured conductivities, but CuI at 4 times. The force constants were fitted to the forces in 36 randomly displaced supercells, with Born charges found by perturbation theory with PBEsol+U, on the crystal as relaxed in that, with a U of 6.2 eV on Ni.", "By direction, the solution came to 1.14 W/(m K) along a, 0.89 along b and 0.46 along c.", "The forces are those of the antiferromagnetic state that was calculated, at 0 K. Its spins then have less symmetry than the crystal, so the fit averages the force constants over their domains, and misses the harmonic forces by 0.4%. Heat that the spins carry is left out, and so is their scattering of phonons. That scattering would lower the lattice's part, above all where the spins are disordered. In our test at 300 K, MnF₂, MnO and MnTe, and NiO and Fe₂O₃ with a U, came out at 0.7 to 1.4 times their measured conductivities, but Cr₂O₃ at 3.4 times.", "The heat capacity is 2.65 MJ/(m³ K). In displacements as large as classical thermal motion's, the cubic forces are 21% of the harmonic ones. The strongest bonds set that figure, which says little of a loosely held atom. Over all the modes, most of which carry little heat, the phonons' widths are on average 10.0% of their frequencies. Four-phonon collisions make 31% of the scattering of those that carry the heat.", "Half of the heat is carried by phonons below 48 cm⁻¹, and nine tenths below 331, in a spectrum that reaches 816 and whose widest gap runs from 558 to 656. Half is carried by free paths of over 1.6 nm, in modes that hold 1.9% of the heat capacity. Half is carried by phonons that are faster than 1.7 km/s, and half by those that live longer than 1.2 ps. These medians follow whichever modes still carry the heat, so more scattering can raise them. Those figures are of the mean over directions. In the worst one, half of the heat is carried by modes that hold 0.36% of the heat capacity, and the carriers' velocities have a median component that way of 1.2 km/s, and their lifetimes a median of 2.2 ps. In the best, those are 1.3%, 1.4 km/s and 1.1 ps.", "By frequency, in steps of 100 cm⁻¹ from zero, the shares of the heat are 67, 17, 5, 3, 2, 1 and 2%, with 4% above 700. By branch, counted from the lowest at each wavevector, the first 6 carry 18, 16, 5, 6, 11 and 2%, and the other 54 together 42%.", "These are the 8 modes with the largest shares of the heat on this mesh of 270 wavevectors, each with its number of equivalent wavevectors, its frequency, speed and lifetime, and their joint share: branch 2 at q = (1/9, 0, 0), ×2, 18 cm⁻¹, 2.5 km/s, 13 ps, 3.3%; branch 5 at q = (0, 0, 1/3), ×2, 36 cm⁻¹, 2.8 km/s, 5.1 ps, 2.7%; branch 1 at q = (1/9, 0, 1/3), ×4, 23 cm⁻¹, 2.1 km/s, 6.4 ps, 2.7%; branch 5 at q = (0, 1/5, 1/3), ×4, 44 cm⁻¹, 2.9 km/s, 3.1 ps, 2.6%; branch 1 at q = (1/9, 0, 0), ×2, 15 cm⁻¹, 2.2 km/s, 13 ps, 2.5%; branch 1 at q = (1/9, 1/5, 0), ×4, 19 cm⁻¹, 2.0 km/s, 7.6 ps, 2.4%; branch 1 at q = (0, 1/5, 0), ×2, 12 cm⁻¹, 1.7 km/s, 18 ps, 2.4%; branch 2 at q = (1/9, 1/5, 0), ×4, 25 cm⁻¹, 2.3 km/s, 5.4 ps, 2.2%. The modes nearest Γ also stand for the longer waves that the mesh misses, so their shares, and those of the lowest frequencies, depend on the mesh. The four-phonon rates are sampled at random, so the lifetime and share of a mode that is scattered mostly that way can be far off.", "It would be 32% higher without four-phonon scattering, the same with one isotope of each element, and the same by relaxation times, which treat every collision as resisting the flow. Tunnelling between modes gives 53% of it, or 0.44 W/(m K), which is left out of the shares of the heat above. Our own correction for the longest sound waves, which phono3py's mesh samples poorly, gives 5% of the conductivity. In grains of 100 nm, whose walls scatter every phonon, it is 0.81 W/(m K), or 98% as much. That includes 0.45 W/(m K) of tunnelling, which was calculated again with the walls' scattering added to the modes' widths. Of the heat in those grains, tunnelling aside, half is carried below 56 cm⁻¹ and nine tenths below 340, and the lowest three branches carry 37%. With tunnelling, the conductivity within such a grain is 1.11 W/(m K) along a, 0.87 along b and 0.45 along c. Tunnelling isn't calculated again for the mean values without four-phonon scattering and with one isotope of each element, but is held at 0.44 W/(m K).", "By the fitted force constants, the lowest optical mode at Γ is 34 cm⁻¹, moving the atoms mostly along a, with 81% of its kinetic energy on Pb; and the lowest mode of the waves that double the cell, at q = (0, 0, 1/2), is 22 cm⁻¹, moving the atoms mostly along b, with 38% of its kinetic energy on Pb, 31% on Se (16% on Se2 and 15% on Se1), 19% on O and 12% on Ni. Under 40 cm⁻¹ the fit can be off by tens of cm⁻¹, and can hide a weak instability. A mode can be low because its atoms are heavy, so these shares needn't show which atom is held most loosely.", "At 600 K its phonons are strongly damped. Heat then also shifts their frequencies, which is left out, and can change the value by a third or more.", "A separate calculation of its harmonic spectrum, by frozen waves, found no imaginary mode at its own wavevectors.", "The remaining notes are on the crystal's structure and ground state.", "The crystal lies 6 meV per atom above another structure of this formula, a measured one (COD 4342415) in space group Pnma.", "The ground state's band edges weren't searched for again with spin–orbit coupling, so its gap with that may be too wide."]}, "run_times": {"this_property": ["Drawing of randomly displaced supercells: 3 s on 4 vCPUs (AMD EPYC).", "r²SCAN+U single point, 40 runs (spin-polarised): from 31 s (120 atoms, 2 k-points) to 4.0 min (200 atoms, 4 k-points) on 16 vCPUs, summing to 66 min.", "PBEsol+U single point (40 atoms, 16 k-points, spin-polarised): 35 s on 4 vCPUs (AMD EPYC).", "PBEsol+U single point (40 atoms, 64 k-points, spin-polarised): 37 s on 16 vCPUs (AMD EPYC).", "PBEsol+U relaxation (40 atoms, 16 k-points, spin-polarised, 7 steps): 41 s on 16 vCPUs (AMD EPYC).", "PBEsol+U single point with band energies, 3 runs (40 atoms, 64 k-points, spin-polarised): from 83 s (bands at 34 k-points) to 95 s (bands at 49 k-points) on 16 vCPUs (AMD EPYC), summing to 4.5 min.", "PBEsol+U DFPT permittivity and Born charges with their ground state (40 atoms, 16 k-points, further k-points of its own for the field's response, spin-polarised): 3.0 min on 16 vCPUs (AMD EPYC).", "phono3py and FourPhonon, phonon Boltzmann transport with three-phonon scattering and randomly sampled four-phonon processes, after a fit of force constants to given forces (20 atoms, 270 three-phonon q-points): 5.5 min on 16 vCPUs (AMD EPYC).", "Together these used 21 vCPU-hours."]}}